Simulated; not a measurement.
{"material": "amorphous Si₅₀K₂₈Zn₂₂ oxide", "family": "silicate glasses and oxynitrides", "design": {"base": "Si", "second": "K", "second_percent": 28, "third": "Zn", "third_percent": 22, "fourth": null, "fourth_percent": 0, "nitrogen": 0}, "nominal_atomic_percent": {"K": 11.86, "O": 57.63, "Si": 21.19, "Zn": 9.32}, "method": "One cell of this glass, which learned potentials quenched from the melt and DFT then relaxed. One cell's values scatter about the glass's. Springs kept the hot anions from pairing. So fast a quench leaves more disorder than a real glass has, and the composition may really crystallise or unmix. VASP then calculated the cells in r²SCAN+rVV10 at one k-point, without spin. A cell counts as relaxed if no force is over 0.15 eV/Å. A learned potential proposes how the ions follow a strain or a field, and directions in which it slides are pinned. That can leave one cell's modulus a fifth too high. The moduli are Voigt's averages, an upper bound. Neighbours are counted within 1.32 times the cation's usual distance to its three nearest anions, and their means are over the cations. The mean bond length averages each kind of bond's median. The formation energy is from the elements' crystals and molecules, whose runs had their own cutoff and k-meshes, with no correction. The electrons' responses are plain r²SCAN's. The spectrum is of independent electrons on a finer mesh, with the empty bands raised by HSE06's shift. Tauc's line is fitted where α is 30,000 to 200,000 per cm, and no gap is given where it ends well below the cells' lowest transitions. The index is at 633 nm, from ε∞ in a finite field, with that spectrum's dispersion.", "check_against_measurements": {"summary": "Against measurements on dense films and bulk glasses of oxides and oxynitrides, this method's mean error, and its root-mean-square error in a change, were: density 1% low and 5% (45 cases); Young's modulus 18% low and 21% (29 cases); index 1% high and 3% (34 cases); dielectric constant κ 3% low and 37% (76 cases); Tauc gap 13% low and 23% (31 cases, and 1 with no value). Over amorphous materials of all sorts, they were 1% high and 2% for 50 bond lengths, and 1% high and 13% for 53 coordination numbers. No formation energy or thermal conductivity was compared.", "properties": {"density": {"bar": "met", "least_change_taken_as_resolved": "12%"}, "Young's modulus": {"bar": "missed, with an error in a change of 21% (23% among films), against a bar of 11% and 64% for predicting no change", "least_change_taken_as_resolved": "26%"}, "refractive index": {"bar": "missed, with an error in a change of 4.1% among films, against a bar of 3.5% and 19% for predicting no change", "least_change_taken_as_resolved": "7%"}, "dielectric constant κ": {"bar": "missed, with an error in a change of 37% (45% among films), against a bar of 15% and 90% for predicting no change", "least_change_taken_as_resolved": "57%"}, "Tauc gap": {"bar": "missed, with an error in a change of 23%, against a bar of 9% and 39% for predicting no change", "least_change_taken_as_resolved": "26%"}, "mean bond length": {"bar": "missed, with an error in a change of 2.7% among films, against a bar of 2% and 22% for predicting no change", "least_change_taken_as_resolved": "4%"}, "mean coordination number": {"bar": "missed, with an error in a change of 13% (15% among films), against a bar of 10% and 69% for predicting no change", "least_change_taken_as_resolved": "17%"}}}, "atoms_in_the_cell": {"K": 12, "O": 57, "Si": 21, "Zn": 9}, "density_g_per_cm3": 2.593, "youngs_modulus_gpa": 33.751, "mean_coordination": 4.69, "mean_bond_length_angstrom": 2.168, "formation_energy_ev_per_atom": -2.594, "static_dielectric_constant": 6.109, "refractive_index": 1.504, "tauc_gap_ev": 4.604, "bulk_modulus_gpa": 24.429, "shear_modulus_gpa": 13.291, "electronic_dielectric_constant": 2.23, "hse06_gap_between_levels_at_gamma_ev": 4.719, "failures": [], "structure_from_the_learned_potential": {"cubic_cell_side_angstrom": 11.899, "positions_angstrom": {"K": [[9.224, 6.808, 10.01], [4.754, 1.341, 10.735], [9.197, 10.972, 2.01], [10.661, 6.229, 3.012], [9.245, 0.784, 9.477], [2.063, 8.53, 5.483], [8.178, 3.338, 4.884], [11.341, 2.856, 1.864], [3.362, 7.244, 1.83], [5.156, 7.0, 8.321], [5.796, 5.163, 11.659], [10.705, 3.026, 7.255]], "O": [[0.778, 2.391, 4.534], [10.587, 0.378, 6.516], [10.372, 5.909, 0.316], [0.431, 6.616, 10.486], [5.471, 3.076, 8.679], [8.276, 10.858, 7.643], [6.762, 10.179, 0.47], [11.454, 9.676, 6.054], [4.84, 8.771, 5.025], [1.933, 11.643, 0.561], [3.648, 10.337, 6.716], [2.843, 9.19, 0.056], [9.908, 7.73, 5.034], [5.219, 6.546, 3.666], [2.73, 0.528, 9.118], [5.609, 4.744, 6.601], [5.728, 8.846, 2.551], [7.233, 2.649, 10.546], [2.09, 9.777, 2.439], [3.245, 4.044, 7.57], [2.717, 7.844, 9.681], [3.09, 1.197, 4.476], [6.041, 9.443, 7.263], [7.325, 7.987, 4.548], [4.018, 3.705, 4.167], [8.253, 5.856, 5.857], [7.904, 0.784, 4.708], [0.94, 11.67, 5.158], [0.967, 4.466, 6.177], [3.046, 6.167, 6.005], [11.567, 9.09, 3.504], [0.376, 1.787, 8.975], [0.802, 11.282, 7.767], [5.748, 11.236, 5.286], [11.861, 0.27, 2.314], [1.114, 4.76, 3.48], [1.823, 1.573, 6.797], [6.605, 11.332, 2.787], [9.373, 10.284, 4.519], [11.497, 10.262, 0.534], [2.563, 2.798, 11.317], [8.3, 8.199, 7.064], [8.079, 3.206, 7.931], [4.978, 7.762, 11.153], [0.745, 7.049, 1.217], [11.599, 0.995, 11.715], [4.399, 9.924, 9.905], [0.83, 4.612, 0.243], [10.7, 4.086, 4.606], [5.586, 1.584, 3.85], [1.595, 5.978, 8.219], [4.361, 10.866, 1.434], [4.738, 2.275, 6.259], [7.048, 5.13, 9.267], [3.396, 4.653, 1.117], [7.514, 8.924, 9.4], [2.791, 5.392, 10.571]], "Si": [[5.862, 10.289, 1.78], [5.075, 10.004, 6.083], [1.858, 6.451, 9.741], [4.357, 2.204, 4.685], [10.516, 9.224, 4.744], [0.021, 6.08, 0.128], [11.767, 11.23, 6.441], [1.436, 0.858, 8.221], [5.815, 8.001, 3.951], [8.412, 7.426, 5.641], [6.504, 0.267, 4.189], [2.228, 5.161, 6.944], [7.058, 3.451, 9.203], [4.767, 3.526, 7.305], [0.254, 11.726, 0.776], [2.404, 4.314, 11.774], [1.667, 1.265, 5.236], [3.73, 8.668, 10.689], [7.58, 9.45, 7.875], [2.824, 10.42, 1.144], [0.372, 3.995, 4.7]], "Zn": [[3.54, 10.854, 8.495], [0.309, 8.819, 1.49], [4.594, 5.457, 5.069], [8.852, 11.552, 5.936], [1.076, 1.843, 10.742], [0.693, 10.805, 3.388], [7.511, 5.055, 7.347], [6.317, 9.259, 10.79], [2.778, 4.277, 2.836]]}}, "structure_relaxed_by_dft": {"cubic_cell_side_angstrom": 11.79, "positions_angstrom": {"K": [[9.168, 6.732, 9.888], [4.767, 1.27, 10.786], [9.105, 10.888, 1.99], [10.524, 6.178, 2.98], [9.454, 0.744, 9.346], [2.069, 8.461, 5.298], [8.023, 3.371, 4.64], [11.022, 2.886, 1.733], [3.352, 7.198, 1.772], [5.114, 6.888, 8.3], [5.878, 5.153, 11.736], [10.537, 3.06, 7.144]], "O": [[0.801, 2.35, 4.397], [10.517, 0.389, 6.495], [10.247, 5.742, 0.347], [0.362, 6.528, 10.38], [5.415, 3.016, 8.669], [8.247, 10.728, 7.609], [6.73, 10.142, 0.433], [11.36, 9.569, 6.04], [4.833, 8.702, 4.948], [1.893, 11.604, 0.58], [3.588, 10.259, 6.619], [2.73, 9.147, 0.037], [9.859, 7.602, 5.039], [5.183, 6.454, 3.599], [2.732, 0.616, 9.054], [5.574, 4.66, 6.569], [5.719, 8.752, 2.483], [7.085, 2.769, 10.683], [2.06, 9.711, 2.443], [3.195, 3.992, 7.519], [2.627, 7.801, 9.558], [3.102, 1.129, 4.396], [5.976, 9.369, 7.218], [7.301, 7.85, 4.481], [3.953, 3.668, 4.155], [8.202, 5.721, 5.825], [7.907, 0.808, 4.649], [0.935, 11.544, 5.101], [0.939, 4.393, 6.072], [3.015, 6.116, 5.943], [11.457, 8.982, 3.475], [0.364, 1.849, 8.864], [0.845, 11.201, 7.728], [5.73, 11.172, 5.262], [11.65, 0.306, 2.262], [1.072, 4.752, 3.394], [1.829, 1.587, 6.693], [6.559, 11.245, 2.762], [9.27, 10.153, 4.502], [11.389, 10.162, 0.496], [2.618, 2.754, 11.219], [8.208, 8.073, 7.018], [8.035, 3.13, 8.041], [4.865, 7.706, 11.085], [0.723, 6.957, 1.201], [11.453, 0.996, 11.524], [4.329, 9.87, 9.812], [0.839, 4.52, 0.225], [10.559, 3.999, 4.496], [5.597, 1.626, 3.814], [1.509, 5.908, 8.112], [4.322, 10.779, 1.405], [4.692, 2.202, 6.235], [6.956, 5.124, 9.227], [3.408, 4.65, 1.097], [7.435, 8.787, 9.342], [2.754, 5.355, 10.436]], "Si": [[5.828, 10.213, 1.743], [5.033, 9.928, 6.022], [1.79, 6.394, 9.623], [4.332, 2.174, 4.652], [10.427, 9.105, 4.733], [0.001, 5.966, 0.132], [11.69, 11.122, 6.41], [1.444, 0.921, 8.137], [5.793, 7.907, 3.883], [8.354, 7.292, 5.609], [6.493, 0.293, 4.158], [2.182, 5.096, 6.858], [6.967, 3.443, 9.263], [4.718, 3.453, 7.286], [0.206, 11.649, 0.732], [2.429, 4.274, 11.648], [1.672, 1.24, 5.142], [3.634, 8.616, 10.575], [7.513, 9.334, 7.83], [2.775, 10.361, 1.138], [0.346, 3.937, 4.59]], "Zn": [[3.479, 10.804, 8.393], [0.32, 8.734, 1.473], [4.574, 5.398, 5.043], [8.789, 11.451, 5.908], [1.113, 1.845, 10.631], [0.611, 10.739, 3.328], [7.465, 4.924, 7.326], [6.221, 9.171, 10.694], [2.743, 4.235, 2.791]]}}, "run_times": ["melt and quench on the learned potential PET-MAD-S 1.6 (with VASP's single points, to correct its pressure), 6 runs (99 to 102 atoms): 6,572 to 10,178 s each on 4 vCPUs (AMD EPYC).", "r²SCAN+rVV10 relaxation in VASP, 6 runs (99 to 102 atoms): 1,493 to 5,429 s each on 16 vCPUs (AMD EPYC, Intel Xeon).", "r²SCAN response to a field in VASP, 4 runs (99 to 102 atoms): 1,431 to 3,577 s each on 16 vCPUs (AMD EPYC, Intel Xeon).", "r²SCAN response to a field in VASP (again, by damped steps, as the Born charges had missed their sum rule) (99 atoms): 2,224 s on 16 vCPUs (Intel Xeon).", "r²SCAN+rVV10 force constants in VASP, 4 runs (99 to 102 atoms): 1,281 to 2,430 s each on 16 vCPUs (AMD EPYC, Intel Xeon).", "r²SCAN+rVV10 elastic constants in VASP, 6 runs (99 to 102 atoms): 2,686 to 4,143 s each on 16 vCPUs (AMD EPYC).", "HSE06 levels in VASP, 4 runs (99 to 102 atoms): 268 to 402 s each on 16 vCPUs (AMD EPYC, Intel Xeon).", "r²SCAN optical spectrum in VASP, 4 runs (99 to 102 atoms): 869 to 1,607 s each on 16 vCPUs (AMD EPYC)."]}